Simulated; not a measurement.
{"formula": "RhPdBi6", "space_group": "C2/m", "property": "electric field gradients and quadrupole couplings", "method": {"name": "r²SCAN+rVV10", "program": "our DFT code", "known_error": "In our tests on 74 crystals, 83 quadrupole couplings of various elements lay typically 10% from the measured ones, and within 25% four times in five, though small ones can be far off."}, "notes": ["The gradients are for atoms at rest. Vzz is the tensor's principal value of largest size. A coupling is the size of eQVzz/h, for the isotope's tabulated quadrupole moment Q (Stone, IAEA, INDC(NDS)-0833, 2021, and for Bi arXiv:2503.19488). A site's number counts its element's sites in the structure's order. The gradients are calculated with harder PAW data than usual, which can change the gradients at elements other than Bi by about a tenth.", "Spin–orbit coupling is left out, which can move the gradients at and beside Bi. In our tests it moved some heavy elements' by next to nothing, and Bi's in Bi₂Se₃ by over half.", "The gradient at Pd is what is left of large parts that cancel. In our repeats of gradients over 0.3 × 10²¹ V/m² that passed our other checks, our DFT code's and VASP's sizes differed by over a quarter at 3 of 36 sites of Pd and 12 of 55 of Pt."], "caution": "Some of these results are doubtful; see the notes after them.", "values": {"sites": {"Rh": {"Vzz_1e21_V_per_m2": 0.93, "asymmetry": 0.81}, "Pd": {"Vzz_1e21_V_per_m2": -0.58, "asymmetry": 0.81, "isotope": "105Pd", "quadrupole_coupling_size_MHz": 9.22, "highest_NQR_line_MHz": 2.52}, "Bi1": {"Vzz_1e21_V_per_m2": -11.7, "asymmetry": 0.99, "isotope": "209Bi", "quadrupole_coupling_size_MHz": 119, "highest_NQR_line_MHz": 18.2}, "Bi2": {"Vzz_1e21_V_per_m2": -37.0, "asymmetry": 0.74, "Vzz_axis": "along b", "isotope": "209Bi", "quadrupole_coupling_size_MHz": 378, "highest_NQR_line_MHz": 60.1}, "Bi3": {"Vzz_1e21_V_per_m2": -28.8, "asymmetry": 0.44, "Vzz_axis": "towards a neighbouring Rh", "isotope": "209Bi", "quadrupole_coupling_size_MHz": 294, "highest_NQR_line_MHz": 48.1}, "Bi4": {"Vzz_1e21_V_per_m2": -27.8, "asymmetry": 0.51, "Vzz_axis": "at 13° to its shortest bond (to Rh)", "isotope": "209Bi", "quadrupole_coupling_size_MHz": 284, "highest_NQR_line_MHz": 46.3}}}, "structure": {"cell": {"a": 13.738, "b": 9.736, "c": 9.746, "beta": 134.82}, "sites": [["Rh", "4e", 0.25, 0.25, 0], ["Pd", "4f", 0.25, 0.25, 0.5], ["Bi", "4i", 0.1561, 0, 0.3149], ["Bi", "4i", 0.1681, 0, 0.0124], ["Bi", "8j", 0.0025, 0.3423, 0.8403], ["Bi", "8j", 0.1574, 0.1625, 0.6608]], "relaxed_in": "r²SCAN+rVV10", "starting_structure": "a calculated one from the Alexandria database"}, "ground_state": {"method": "r²SCAN+rVV10", "program": "our DFT code", "energy_above_hull_meV_per_atom": 29, "magnetic_order": "none"}, "notes_on_the_results": {"notes": ["By Löwdin's projections, Bi2's p orbital along the axis of Vzz holds 1.13 electrons, and the two across it 1.00 each on average; Bi3's p orbital along the axis of Vzz holds 1.12 electrons, and the two across it 1.02 each on average; Bi4's p orbital along the axis of Vzz holds 1.11 electrons, and the two across it 1.02 each on average. These counts move charge from anions to cations, so they compare only between sites with like neighbours, and to about 0.03 electron. In our tests an imbalance of under 0.2 electron followed the gradient poorly.", "At Rh and Pd, a coarser mesh of k-points may change the gradient by up to a quarter, or by 0.04 × 10²¹ V/m² where it is small.", "Where the asymmetry is near 1, Vzz's sign and axis say little."]}, "run_times": {"this_property": ["Our DFT code, r²SCAN+rVV10 single point with electric field gradients, 2 runs (16 atoms, 800 eV cutoff): 2.3 min (192 k-points) and 3.3 min (448 k-points) on 16 vCPUs (Intel Xeon).", "Our DFT code, r²SCAN+rVV10 single point (16 atoms, 192 k-points): 66 s on 16 vCPUs (Intel Xeon).", "Together these used 1.8 vCPU-hours."]}}